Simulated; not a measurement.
{"formula": "Gd3(BO3)S3", "space_group": "P-1", "property": "refractive index and optical absorption", "method": {"name": "r²SCAN by independent particles, moved to HSE06's gap, without excitons, local fields, phonons or spin–orbit coupling", "program": "dft", "known_error": "We have no test on magnets, and in our tests on 54 other crystals with direct gaps over 1.2 eV, it missed the refractive index measured below the gap by 3% on average."}, "notes": ["In a magnet one shift for all transitions is crude, and those within an ion's own shell, which colour many such crystals, are missing. r²SCAN misplaces the f levels of Gd, so the transitions from or to them are unreliable.", "The onsets share the error of HSE06's gap. In our tests on 150 semiconductors to which it gave 1 to 4 eV, HSE06 missed the measured gap by 0.3 eV on average, and was up to about 1 eV too narrow in ionic ones.", "The remaining notes are on the crystal's structure and ground state.", "The gap in r²SCAN is typically 20 to 30% too narrow, by our tests.", "r²SCAN can choose the wrong magnetic order, or give one to a crystal that really has none."], "caution": "The crystal's structure or ground state is in some doubt; see the notes after the results.", "values": {"refractive_index_at_long_wavelengths": 2.33, "electronic_permittivity": 5.44, "refractive_index_at_589_nm": 2.45, "refractive_index_at_589_nm_by_polarisation": {"at 14° from c": 2.41, "at 17° from a": 2.45, "at 12° from b": 2.48}, "birefringence_at_long_wavelengths": 0.057, "birefringence_at_589_nm": 0.075, "abbe_number": null, "onset_of_direct_absorption_at_1_per_μm_eV": 2.9, "onset_above_band_gap_eV": 0.49, "onset_of_direct_absorption_at_10_per_μm_eV": 3.68, "direct_absorption_at_589_nm_per_μm": 0, "efficiency_of_an_ideal_solar_cell_0.5_μm_thick_by_direct_absorption_percent": 6.5}, "structure": {"cell": {"a": 3.983, "b": 7.609, "c": 11.186, "alpha": 91.25, "beta": 91.24, "gamma": 90.49}, "sites": [["Gd", "2i", 0.2262, 0.2379, 0.006], ["Gd", "2i", 0.2294, 0.6298, 0.6771], ["Gd", "2i", 0.2639, 0.1397, 0.6477], ["B", "2i", 0.3912, 0.5602, 0.1478], ["O", "2i", 0.2654, 0.6297, 0.0442], ["O", "2i", 0.2776, 0.4014, 0.1882], ["O", "2i", 0.3216, 0.3638, 0.802], ["S", "2i", 0.2367, 0.6264, 0.4176], ["S", "2i", 0.252, 0.9413, 0.8602], ["S", "2i", 0.2533, 0.1158, 0.395]], "relaxed_in": "r²SCAN", "starting_structure": "a measured one from the Crystallography Open Database"}, "ground_state": {"method": "r²SCAN", "program": "dft", "energy_above_hull_meV_per_atom": 0, "magnetic_order": "antiferromagnetic", "kind_of_order_is_decided_in_this_method": false}, "notes_on_the_results": {"notes": ["Every transition is moved up by 0.58 eV, which makes the least direct gap 2.43 eV, as in HSE06. The band gap in HSE06 is 2.41 eV, and without phonons nothing is absorbed between the two.", "The transition across r²SCAN's least direct gap, at Γ, is weak: its Kane energy 2|p|²/m is 0.06 eV, as a mean over polarisations. The first transition at that point whose mean Kane energy is 1 eV or more lies 1.38 eV higher.", "Direct absorption that is under 1 per μm, but can still matter in a thick piece, begins at the least direct gap of 2.43 eV.", "Some polarisation reaches 1 per μm at 2.74 eV, and at 3.26 eV all of them do, a spread of 0.52 eV. The first polarisation lies at 6° from b and the last at 12° from c, 86° apart.", "Up to 9 eV, the mean ε₂, smoothed, has a peak of 8.1 at 6.9 eV.", "The mean index rises by 0.1058 from 656 to 486 nm, for an Abbe number of 13.7, which doesn't count, since the crystal absorbs at or near those wavelengths.", "Sunlight (AM1.5G) offers 7.3 mA/cm² above the band gap of 2.41 eV, of which a film 500 nm thick on a mirror, with no reflection at its front, absorbs 3.4. With only the radiative loss of a perfect absorber with that gap, a film's efficiency would be 6.5%.", "The remaining notes are on the crystal's structure and ground state.", "The magnetic order is undecided, since the lowest states are too close to rank with confidence.", "The gap depends on the order: in r²SCAN and on the same k-points, another state, with a net moment of 7.0 μB per formula unit, has a gap that is 0.21 eV narrower."]}, "run_times": {"this_property": ["HSE06 single point with band energies (20 atoms, 24 k-points, bands at 3 k-points, spin-polarised): 2.2 min on 16 vCPUs (AMD EPYC).", "r²SCAN single point with independent-particle optics, 2 runs (20 atoms, 120 k-points, spin-polarised): 2.9 min (1 k-point for the optics, 103 empty bands) and 47 min (141 empty bands) on 16 vCPUs (AMD EPYC).", "Together these used 14 vCPU-hours."]}}